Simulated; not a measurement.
{"formula": "Mg2Si", "space_group": "Fm-3m", "property": "the optical frequencies, with the atoms that move in each", "method": {"name": "lattice dynamics at Γ, starting from the crystal as relaxed in revPBE", "program": "our DFT code", "run_in": "revPBE", "as_run": ["Our DFT code calculated the vibrations at Γ by perturbation theory in revPBE, for the relaxed crystal."], "in_general": "The harmonic frequencies at the zone centre of the primitive cell are calculated in the ground state's own method and magnetic order, for a metal or an insulator. They leave out the longitudinal shift, anharmonicity and the rest of the zone, so they can't show that a crystal is stable. Against 15 or more crystals' measurements, r²SCAN's and HSE06's highest frequency was typically 2 or 3% off, more if soft. Our DFT code gives the force constants, or VASP the forces on displaced atoms, from which our own scripts take them. The scripts impose the crystal's symmetry and the acoustic sum rule, and find the modes."}, "notes": ["Our DFT code calculated the vibrations at Γ by perturbation theory in revPBE, for the relaxed crystal."], "structure": {"cell": {"a": 6.409}, "sites": [["Mg", "8c", 0.25, 0.25, 0.25], ["Si", "4a", 0, 0, 0]], "relaxed_in": "revPBE", "starting_structure": "a measured one from the Crystallography Open Database"}, "values": {"lowest_optical_vibration_at_Γ_in_cm⁻¹": 252, "highest_vibration_at_Γ_without_the_longitudinal_shift_in_cm⁻¹": 266}, "notes_on_the_results": {"notes": ["Optical vibrations at Γ in cm⁻¹, each with the element that has the largest share of its kinetic energy: 252 (×3, 100% Mg), 266 (×3, 63% Si). In a polar crystal these are the transverse frequencies.", "Each element's frequency in cm⁻¹, if one of its atoms moved in every primitive cell, all in step, with the other atoms held, as a root mean square over sites and directions: Mg 212 and Si 212. The root mean square of all the frequencies at Γ, with the three acoustic ones as zero, is 212 cm⁻¹."]}, "run_times": {"this_calculation": ["Our DFT code, revPBE DFPT Γ-point phonons with their ground state (3 atoms, 6×6×6 k-mesh): 7 s on 4 vCPUs (Intel Xeon)."]}}